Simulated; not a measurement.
{"series": "The residual resistivity of amorphous Ta–Ti–N with Ta:Ti about 4:1", "what_changes": "the share of N", "about": "These values are gathered from the members' own records, and the series may have further members that aren't given here. A pair of members is compared in the methods that have both. The methods disagree on it if two put it in opposite orders, each by more than any stated margin, and it's otherwise too close to tell if one is within that margin. Signs are counted likewise. A percentage is null where the mean size is within the margin. Agreement between methods doesn't show that they're right.", "quantities": [{"quantity": "the residual resistivity, in µΩ·cm", "methods_and_checks": ["The Kubo–Greenwood formula on plane-wave DFT in VASP, with our own extrapolation from an added scattering rate η to none, in three glasses of about 140 atoms that a learned potential quenched, with their atoms at rest after relaxations by a learned potential and then PBEsol. The cells' scatter leaves a value unsure by several per cent or more, in all the methods alike, so close members' order is unsure. We haven't tested the size of the glass's cell, or the speed of its quench. This method missed its lab check on glasses. r²SCAN (or PBEsol, for one with moments) was off by a factor of 1.5 on average, where our limit for passing is 1.35, against the measured resistivities of 14 amorphous alloys of transition metals with Si, Al or N. It was too low for 12 of them, and sevenfold too low for the richest in Si. It also put two of Ti with Si in the wrong order, among three pairs that differ only in composition. All were of two elements, only one had N, and none had Cu, Ru, Rh, Ir, B, C, O or two transition metals."], "members": [{"member": "10.0 at.% N", "r²SCAN": 154.0, "PBEsol": 143.0, "LDA": 138.0}, {"member": "25.0 at.% N", "r²SCAN": 197.0, "PBEsol": 181.0, "LDA": 176.0}, {"member": "40.0 at.% N", "note": "A glass has some crystalline order, by its bonds' orientations or its Bragg peaks.", "r²SCAN": 235.0, "PBEsol": 218.0, "LDA": 215.0}], "agreement": {"margin": 10.0, "all methods": {"on_each_member's_sign": {"agree": 3, "disagree": 0}, "on_each_pair's_order": {"agree": 3, "disagree": 0}}, "PBEsol against r²SCAN": {"on_each_member's_sign": {"agree": 3, "disagree": 0}, "on_each_pair's_order": {"agree": 3, "disagree": 0}, "mean_difference": -14.7, "mean_absolute_difference_as_percent_of_the_mean_size": 7.5, "mean_absolute_difference_in_changes_between_members_as_percent_of_their_mean_size": 7.4}, "LDA against r²SCAN": {"on_each_member's_sign": {"agree": 3, "disagree": 0}, "on_each_pair's_order": {"agree": 3, "disagree": 0}, "mean_difference": -19.0, "mean_absolute_difference_as_percent_of_the_mean_size": 9.7, "mean_absolute_difference_in_changes_between_members_as_percent_of_their_mean_size": 6.2}}}]}